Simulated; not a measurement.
{"formula": "Th3Pd4", "space_group": "R-3", "property": "electric field gradients and quadrupole couplings", "method": {"name": "r²SCAN", "program": "our DFT code", "known_error": "In our tests on 74 crystals, 83 quadrupole couplings of various elements lay typically 10% from the measured ones, and within 25% four times in five, though small ones can be far off."}, "notes": ["The gradients are for atoms at rest. Vzz is the tensor's principal value of largest size. A coupling is the size of eQVzz/h, for the isotope's tabulated quadrupole moment Q (Stone, IAEA, INDC(NDS)-0833, 2021). A site's number counts its element's sites in the structure's order.", "Spin–orbit coupling is left out, which can move the gradients at and beside Th. In our tests it moved some heavy elements' by next to nothing, and Bi's in Bi₂Se₃ by over half.", "We haven't compared a gradient at Th with measurement, so the known error doesn't cover it."], "caution": "Some of these results are doubtful; see the notes after them.", "values": {"sites": {"Th": {"Vzz_1e21_V_per_m2": 17.8, "asymmetry": 0.41, "isotope": "229Th", "quadrupole_coupling_size_MHz": 1341, "highest_NQR_line_MHz": 390}, "Pd1": {"Vzz_1e21_V_per_m2": -11.8, "asymmetry": 0.0, "Vzz_axis": "along c (towards a neighbouring Pd)", "isotope": "105Pd", "quadrupole_coupling_size_MHz": 189, "highest_NQR_line_MHz": 56.7}, "Pd2": {"Vzz_1e21_V_per_m2": -12.8, "asymmetry": 0.0, "Vzz_axis": "along c (towards a neighbouring Pd)", "isotope": "105Pd", "quadrupole_coupling_size_MHz": 204, "highest_NQR_line_MHz": 61.3}, "Pd3": {"Vzz_1e21_V_per_m2": 14.9, "asymmetry": 0.41, "Vzz_axis": "at 19° to its shortest bond (to Th)", "isotope": "105Pd", "quadrupole_coupling_size_MHz": 238, "highest_NQR_line_MHz": 69.3}}}, "structure": {"cell": {"a": 13.847, "c": 5.756}, "sites": [["Th", "18f", 0.0403, 0.2094, 0.2374], ["Pd", "3a", 0, 0, 0], ["Pd", "3b", 0, 0, 0.5], ["Pd", "18f", 0.0515, 0.4443, 0.3794]], "relaxed_in": "r²SCAN", "starting_structure": "a calculated one from the Materials Project"}, "ground_state": {"method": "r²SCAN", "program": "our DFT code", "energy_above_hull_meV_per_atom": 10, "magnetic_order": "none"}, "notes_on_the_results": {"notes": ["By Löwdin's projections, Pd1's d orbitals hold 9.19 electrons, and dxy + dx²−y² − (dxz + dyz)/2 − dz² is 0.00, with z along the axis of Vzz; Pd2's d orbitals hold 9.24 electrons, and dxy + dx²−y² − (dxz + dyz)/2 − dz² is +0.01, with z along the axis of Vzz; Pd3's d orbitals hold 9.18 electrons, and dxy + dx²−y² − (dxz + dyz)/2 − dz² is +0.05, with z along the axis of Vzz. These counts move charge from anions to cations, so they compare only between sites with like neighbours, and to about 0.03 electron. A positive imbalance makes Vzz more positive, but uneven p orbitals, which aren't counted, often outweigh it.", "The gradient at Pd1, Pd2 and Pd3 is what is left of large parts that cancel. In our repeats of gradients over 0.3 × 10²¹ V/m² that passed our other checks, our DFT code's and VASP's sizes differed by over a quarter at 3 of 36 sites of Pd and 12 of 55 of Pt.", "At Th, a coarser mesh of k-points may change the gradient by up to a quarter, or by 0.04 × 10²¹ V/m² where it is small."]}, "run_times": {"this_property": ["Our DFT code, r²SCAN single point with electric field gradients, 2 runs (14 atoms): 15 s (320 k-points) and 19 s (625 k-points) on 16 vCPUs (AMD EPYC).", "Our DFT code, r²SCAN single point (14 atoms, 320 k-points): 23 s on 16 vCPUs (AMD EPYC).", "Together these used 15 vCPU-minutes."]}}